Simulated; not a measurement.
{"formula": "Ag2CdZn3Ga2S8", "space_group": "P1", "property": "band gap's change with temperature", "method": {"name": "the non-adiabatic theory of Allen, Heine and Cardona, with r²SCAN's electrons and harmonic phonons from displaced atoms in a supercell, and a learned potential's thermal expansion", "program": "VASP 6.6.1, with our DFT code for the Born charges, the electronic permittivity and the expansion's effect on the gap; UPET 0.3.1 for the learned potentials; phonopy 4.13.0 to test the phonons; and our own scripts for the force constants, the longest polar waves, Fröhlich's estimate and the expansion", "known_error": "In our tests on tetrahedral group IV, III–V and II–VI semiconductors, 12 slopes near 300 K were typically 12% off measurement, mostly too gentle, and 15 zero-point shifts 40% off (most against the values in Miglio et al., arXiv:2011.12765), mostly too large in size, but other crystals may err far more: in LiH the method missed nearly all of the gap's measured fall from 0 to 300 K."}, "notes": ["Each shift, and each change of the cell, is from the static crystal, whose atoms are at rest. A band edge's shift is positive upward in energy. The edges' wave vectors are the ground state's, and a real or warm crystal may order its valleys otherwise. Excitons, spin–orbit coupling and the phonons' anharmonicity are left out.", "The thermal expansion is by the quasi-harmonic approximation to first order, in the learned potential PET-OMAD, on a structure that the potential relaxed and DFT didn't. Its strains are put on the cell that is given, and DFT gives their effect on the gap.", "Such potentials' expansions are typically 10 to 20% off measurement, and sometimes far more, and they often err on which axis expands more.", "The phonons were calculated in one supercell, of 64 atoms and with one wave vector for its electrons, and interpolated to a mesh of 12×12×10, with a correction for longer polar waves.", "A broadening of the levels by 20 meV leaves the polar phonons' part of the slope unsure by about 20%, and usually too steep.", "The interpolation has the atoms' dipoles but not their quadrupoles, which overstates the piezoelectric coupling to sound, and can steepen the gap's fall by a few hundredths of a meV/K.", "The real gap of some compounds of Ag widens with warming. If this is such a crystal, even the slope's sign may be wrong. After our tests, and with our DFT code, this method gave PbTe +0.03 meV/K in all and −0.08 at a fixed lattice, against a measured +0.3 to +0.5 (quoted in arXiv:1809.02643).", "Fröhlich's binding, αħω, is what the field of the polar phonons alone would give a carrier at its band edge, and is only for comparison. Its mass is the square of the mean of √m over directions and over the edge's bands, a polar phonon's energy from the edge.", "The gap at 300 K is the ground state's gap plus the shift, so it has that gap's error.", "The remaining notes are on the crystal's structure and ground state.", "r²SCAN puts Cu's and Ag's filled d levels too high, so such a compound's gap is typically 0.6 to 1.1 eV too narrow, and can close."], "values": {"slope_at_300_K_meV_per_K": -0.42, "zero_point_shift_meV": -118, "shift_at_300_K_meV": -195, "change_from_0_to_300_K_meV": -77, "band_gap_at_300_K_in_r²SCAN_eV": 1.81, "by_vibrations_at_a_fixed_lattice": {"slope_at_300_K_meV_per_K": -0.35, "zero_point_shift_meV": -98, "shift_at_300_K_meV": -163}, "by_thermal_expansion": {"slope_at_300_K_meV_per_K": -0.07, "zero_point_shift_meV": -20, "shift_at_300_K_meV": -31}, "valence_edge_at_a_fixed_lattice": {"at": "Γ", "slope_at_300_K_meV_per_K": 0.15, "zero_point_shift_meV": 54, "shift_at_300_K_meV": 80}, "conduction_edge_at_a_fixed_lattice": {"at": "Γ", "slope_at_300_K_meV_per_K": -0.19, "zero_point_shift_meV": -44, "shift_at_300_K_meV": -84}, "frohlich_coupling": {"hole": 1.2, "electron": 0.5}, "frohlich_binding_meV": {"hole": 47, "electron": 19}, "frohlich_mass_m_e": {"hole": 1.1, "electron": 0.19}, "mean_electronic_permittivity": 5.7, "mean_static_permittivity": 8.8, "mean_polar_phonon_meV": 38, "mean_phonon_meV": 25, "rms_displacement_along_one_axis_pm": {"S": {"0 K": 5.1, "300 K": 10.1}, "Zn": {"0 K": 4.9, "300 K": 11.1}, "Ga": {"0 K": 4.3, "300 K": 9.6}, "Ag": {"0 K": 5.2, "300 K": 15.0}, "Cd": {"0 K": 4.6, "300 K": 12.5}}, "volume_change_in_a_learned_potential_percent": {"0 K": 0.55, "300 K": 0.89}, "axes_change_at_300_K_in_a_learned_potential_percent": {"a": 0.21, "b": 0.33, "c": 0.35}}, "structure": {"cell": {"a": 6.421, "b": 6.683, "c": 7.917, "alpha": 90.15, "beta": 90.03, "gamma": 89.86}, "sites": [["Ag", "1a", 0, 0, 0], ["Ag", "1a", 0.4882, 0.3203, 0.515], ["Cd", "1a", 0.9903, 0.4999, 0.2605], ["Zn", "1a", 0.4889, 0.8412, 0.2557], ["Zn", "1a", 0.4868, 0.833, 0.7584], ["Zn", "1a", 0.9888, 0.4995, 0.7581], ["Ga", "1a", 0.4896, 0.3445, 1.0032], ["Ga", "1a", 0.985, 0.9879, 0.5137], ["S", "1a", 0.3424, 0.9647, 0.5087], ["S", "1a", 0.3532, 0.5067, 0.775], ["S", "1a", 0.3851, 0.5047, 0.2431], ["S", "1a", 0.3915, 0.0129, 0.0058], ["S", "1a", 0.8438, 0.3524, 0.9934], ["S", "1a", 0.8523, 0.8547, 0.2726], ["S", "1a", 0.8528, 0.823, 0.7412], ["S", "1a", 0.8839, 0.3138, 0.5241]], "relaxed_in": "r²SCAN", "starting_structure": "a calculated one from the Materials Project"}, "ground_state": {"method": "r²SCAN", "program": "our DFT code", "energy_above_hull_meV_per_atom": 8, "band_gap_eV": 2.0, "magnetic_order": "none"}, "notes_on_the_results": {"notes": ["A second learned potential, PET-MAD, gives its own expansion, likewise of a structure that it relaxed, which moves the gap by −18 meV at 0 K and −29 meV at 300 K, with a slope of −0.070 meV/K.", "Halving that mesh moves the shifts at 0 and 300 K by 15 and 7 meV, and the slope by 0.04 meV/K.", "In VASP's runs for the vibrations, the gap between the wave vectors of the ground state's edges is 1.98 eV before any shift."]}, "run_times": {"this_property": ["Our DFT code, r²SCAN single point (16 atoms, 48 k-points): 24 s on 4 vCPUs (AMD EPYC).", "Our DFT code, r²SCAN single point, 7 runs (16 atoms, 108 k-points): 17 to 23 s each on 16 vCPUs (AMD EPYC), summing to 2.3 min.", "Our DFT code, r²SCAN DFPT permittivity and Born charges with their ground state (16 atoms, 48 k-points, further k-points of its own for the field's response): 2.2 min on 16 vCPUs (AMD EPYC).", "The learned potential PET-OMAD, relaxation, and quasi-harmonic phonons in supercells (16-atom unit cell): 1.8 min on 16 vCPUs (AMD EPYC).", "Our DFT code, r²SCAN single point with band energies, 7 runs (16 atoms, 36 k-points, bands at 67 k-points): 15 to 20 s each on 16 vCPUs (AMD EPYC), summing to 2.1 min.", "The learned potential PET-MAD, relaxation, and quasi-harmonic phonons in supercells (16-atom unit cell): 2.9 min on 16 vCPUs (AMD EPYC)."]}}